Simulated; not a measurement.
{"formula": "Rb2NaTiBr6", "space_group": "C2/m", "property": "relaxed structure and formation energy", "method": {"name": "r²SCAN+U+rVV10 (U = 1.4 eV on Ti)", "program": "dft", "known_error": "On oxides and halides with a U in our tests, it missed measured formation enthalpies by 0.03 eV per atom and volumes by 2% on average. Its competing phases and elements may have used any of our builds. Put on one zero, their energies agreed within 0.13 meV per atom in nine of ten, but about one magnetic run in fifty ended in another state."}, "notes": ["A learned potential took the relaxation's first steps, and DFT finished it. No distortion of lower symmetry was looked for, except any that an order of spins or orbitals brings, so the crystal may be unstable against one.", "The hull is built from a list of measured and predicted phases of these elements, in the same method. Most of those were relaxed by a learned potential and then loosely by DFT, which in a few left the potential's cell as it was.", "The energies of the metals with a U, and of O₂, F₂ and Cl₂, each have a shift that is fitted to measured formation enthalpies.", "A label such as Br1 counts that element's sites, in the structure's order.", "The crystal's structure is within 0.1 Å of space group I4/m.", "The formation energy is relative to bcc Rb, bcc Na, Ti's fitted energy and solid Br₂.", "Our list of phases has no other structure of this formula, so none was compared.", "In our tests on five chlorides and bromides, the gap in r²SCAN with a U was up to 1.5 eV too narrow.", "r²SCAN+U+rVV10 can choose the wrong magnetic order, or give one to a crystal that really has none.", "A U can give moments to a compound with one d electron that really has none, as it does the metal SrVO₃, and VO₂, whose ions really pair.", "With a U, an order of the d orbitals can distort a crystal far more than it really does."], "caution": "Some of these results are doubtful; see the notes after them.", "values": {"formation_energy_eV_per_atom": -1.76, "energy_above_hull_meV_per_atom": 1, "band_gap_eV": 1.58, "gap_is_direct": true, "least_direct_gap_eV": 1.58, "density_g_per_cm3": 3.85, "volume_Å3_per_atom": 31.14, "magnetic_order": "ferromagnetic", "kind_of_order_is_decided_in_this_method": false, "net_moment_μB_per_formula_unit": 1.0, "dimensions_of_bonding": 3, "is_polar": false, "nearest_neighbours_Å": {"Ti–Br": 2.57, "Na–Br": 2.83, "Rb–Br": 3.48}, "neighbours": {"Rb": "12 Br (8 at 3.48 to 3.76 and 4 at 4.23 to 4.24 Å) [distorted RbBr₁₂ cuboctahedron]", "Na": "6 Br (2 at 2.83, 2 at 2.84 and 2 at 2.92 Å) [NaBr₆ octahedron]", "Ti": "6 Br (2 at 2.57, 2 at 2.58 and 2 at 2.63 Å) [TiBr₆ octahedron]", "Br1": "1 Ti at 2.63 Å, 1 Na at 2.92 Å and 4 Rb (2 at 3.74 and 2 at 3.76 Å)", "Br2": "1 Ti at 2.57 Å, 1 Na at 2.84 Å and 4 Rb (2 at 3.48 and 2 at 4.24 Å)", "Br3": "1 Ti at 2.58 Å, 1 Na at 2.83 Å and 4 Rb (2 at 3.48 and 2 at 4.23 Å)"}, "lowest_mixture_of_other_formulas": [{"formula": "Rb3Ti2Br9", "space_group": "Cmc2_1", "share_of_atoms": 0.7, "formation_energy_eV_per_atom": -1.718, "structure_is_by_analogy": true}, {"formula": "NaBr", "space_group": "Fm-3m", "share_of_atoms": 0.2, "formation_energy_eV_per_atom": -1.8, "structure_is_from": "the Materials Project"}, {"formula": "RbBr", "space_group": "Pm-3m", "share_of_atoms": 0.1, "formation_energy_eV_per_atom": -1.985, "structure_is_from": "the Materials Project"}], "energy_above_that_mixture_meV_per_atom": 1}, "structure": {"cell": {"a": 10.593, "b": 11.094, "c": 7.469, "beta": 134.8}, "sites": [["Rb", "4g", 0, 0.2505, 0], ["Na", "2c", 0, 0, 0.5], ["Ti", "2d", 0, 0.5, 0.5], ["Br", "4h", 0, 0.263, 0.5], ["Br", "4i", 0.2106, 0, 0.3953], ["Br", "4i", 0.3131, 0, 0.0235]], "relaxed_in": "r²SCAN+U+rVV10 (U = 1.4 eV on Ti)", "before_relaxation": {"source": "a calculated one from the Alexandria database", "space_group": "Fm-3m", "cell": {"a": 11.015}, "sites": [["Rb", "8c", 0.25, 0.25, 0.25], ["Na", "4a", 0, 0, 0], ["Ti", "4b", 0.5, 0.5, 0.5], ["Br", "24e", 0.2644, 0, 0]]}}, "notes_on_the_results": {"notes": ["Another state ties with parallel spins, which are shown by convention.", "The crystal's relaxation moved far from the starting structure.", "The crystal's relaxation began in space group Fm-3m with 10 atoms in the primitive cell, and didn't keep that symmetry.", "Through its 6 Br, Na shares corners with 6 Ti. Through its 6 Br, Ti shares corners with 6 Na. That count leaves out Rb.", "The RbBr in the mixture lies 3 meV per atom below its usual form, which is in space group Fm-3m (COD 9009737).", "The magnetic order is undecided, since the lowest states are too close to rank with confidence. The spins lie 7.5 Å or more apart and hardly couple, so they would be paramagnetic at all but the lowest temperatures.", "The gap depends on the order: in r²SCAN+U+rVV10 and on the same k-points, another state, with opposed spins and no net moment, has a gap that is 0.19 eV wider.", "Occupations of the d shells' natural orbitals, out of 1 for each spin, with U = 1.4 eV on Ti: Ti, majority 0.99, 0.29, 0.25, 0.10 × 2 and minority 0.24, 0.22, 0.09 × 2, 0.06.", "The electrons with a U may settle in several states, and this is the lowest that a search found in this cell. The orbitals with a U have less symmetry than the starting structure, and the atoms were free to follow.", "The band gap is direct, at the zone-boundary point k = (0, 1, 0). Both edges of the gap belong to the majority spin. Here k is in the reciprocal axes of the conventional cell."]}, "run_times": {"relaxation_and_ground_state": ["The learned potential PET-MAD, first guess at the structure, which DFT may not use (10 atoms): 15 s on 4 vCPUs (AMD EPYC).", "r²SCAN+U+rVV10 single point (10 atoms, 3×3×3 k-mesh, spin-polarised): 30 s on 4 vCPUs (AMD EPYC).", "r²SCAN+U+rVV10 search for the lowest filling of the orbitals, 3 runs (10 atoms, spin-polarised, light settings): from 21 s (12 k-points) to 6.4 min (2×2×2 k-mesh) on 4 vCPUs (Intel Xeon), summing to 11 min.", "r²SCAN+U+rVV10 single point, 13 runs (10 atoms): from 8 s to 28 s (both of those: 3×3×3 k-mesh, spin-polarised) on 4 vCPUs, summing to 3.6 min.", "r²SCAN+U+rVV10 single point, 5 runs (20 atoms, 12 k-points, spin-polarised, light settings): 5 to 10 s each on 16 vCPUs, summing to 41 s.", "r²SCAN+U+rVV10 relaxation (10 atoms, 3×3×3 k-mesh, spin-polarised, 5 steps): 18 s on 4 vCPUs (AMD EPYC).", "r²SCAN+U+rVV10 relaxation, 5 runs (spin-polarised): from 5 s (10 atoms, 3×3×3 k-mesh, 2 steps) to 69 s (10 atoms, 3×3×3 k-mesh, 11 steps) on 16 vCPUs, summing to 2.6 min.", "r²SCAN+U+rVV10 single point with band energies, 3 runs (10 atoms, 144 k-points, spin-polarised): from 12 s (bands at 24 k-points) to 20 s (bands at 155 k-points) on 16 vCPUs (AMD EPYC), summing to 44 s.", "Together these used 2.1 vCPU-hours."]}}